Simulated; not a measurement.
{"formula": "Nb14MoPt", "space_group": "P4/mmm", "property": "plasma frequency and Fermi velocity", "method": {"name": "r²SCAN", "program": "The DFT code and BoltzTraP2 26.3.1", "known_error": "In our tests on 28 metals, its plasma frequencies missed the measured ones by 13% in the median and were mostly too high, most of all in the magnets Fe and FeSn, at 1.7 and 2.6 times the measured."}, "notes": ["BoltzTraP2 interpolated the bands from 80 irreducible k-points. The sums over the Fermi surface are at 300 K, without spin–orbit coupling. The plasma frequency is Drude's, unscreened. All electrons are taken to have one mean free path λ, which isn't calculated. Correlations that make electrons heavier are left out."], "values": {"plasma_frequency_eV": 6.34, "rms_fermi_velocity_1e5_m_per_s": 5.68, "resistivity_times_mean_free_path_1e-16_ohm_m2": 7.44, "lowest_plasma_frequency_eV": 6.25, "highest_plasma_frequency_eV": 6.38, "resistivity_times_mean_free_path_along_best_axis_1e-16_ohm_m2": 7.32, "resistivity_times_mean_free_path_along_worst_axis_1e-16_ohm_m2": 7.71}, "structure": {"cell": {"a": 6.541, "c": 6.565}, "sites": [["Nb", "1a", 0, 0, 0], ["Nb", "1c", 0.5, 0.5, 0], ["Nb", "2e", 0, 0.5, 0.5], ["Nb", "2f", 0, 0.5, 0], ["Nb", "8r", 0.2474, 0.2474, 0.252], ["Mo", "1b", 0, 0, 0.5], ["Pt", "1d", 0.5, 0.5, 0.5]], "relaxed_in": "r²SCAN", "starting_structure": "a calculated one from the Alexandria database"}, "ground_state": {"method": "r²SCAN", "program": "dft", "energy_above_hull_meV_per_atom": 0, "magnetic_order": "none"}, "notes_on_the_results": {"notes": ["The plasma frequency is 6.38 eV in the ab plane and 6.25 along c, with a root mean square of 6.34. On their own k-mesh, these sums have 0.84 states per eV and atom at the Fermi level.", "The resistivity times λ is 7.32 × 10⁻¹⁶ Ω m² in the ab plane and 7.71 along c, with a harmonic mean of 7.44."]}, "run_times": {"this_property": ["r²SCAN single point with band energies, 3 runs (16 atoms, 150 k-points): from 10 s (bands at 36 k-points) to 31 s (bands at 320 k-points) on 16 vCPUs (AMD EPYC), summing to 58 s.", "BoltzTraP2, band interpolation and Boltzmann transport, 2 runs (16 atoms, 15 bands): 13 s (36 irreducible k-points) and 14 s (80 irreducible k-points) on 4 vCPUs (Intel Xeon).", "Together these used 17 vCPU-minutes."]}}